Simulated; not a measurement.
{"formula": "Rb2HfBr2F4", "space_group": "I4/mmm", "property": "effective masses", "method": {"name": "r²SCAN+rVV10 without spin–orbit coupling or phonons, as the bare bands' conductivity masses, averaged over each edge's carriers at 300 K", "program": "The DFT code and BoltzTraP2 26.3.1"}, "notes": ["A carrier's mass is the harmonic mean over directions.", "The distance to the next band is the least at one k-point, among the states within 0.1 eV of the edge.", "Coordinates of k are in the reciprocal axes of the conventional cell.", "The remaining notes are on the crystal's structure and ground state.", "The gap of a halide in r²SCAN+rVV10 is typically 25 to 35% too narrow, by our tests.", "With spin–orbit coupling a gap in r²SCAN+rVV10 is usually too narrow, so it needn't be nearer the real one than the gap without."], "caution": "Some of these results are doubtful; see the notes after them.", "values": {"electron_mass_mₑ": 6.2, "electron_masses_by_direction_mₑ": {"in the ab plane": 25, "along c": 2.5}, "electron_density_of_states_mass_mₑ": 17, "effective_density_of_conduction_states_at_300_K_per_cm3": 1.8e+21, "conduction_bottom_at": "zone-boundary point k = (0.5, 0, 0.5)", "distance_to_the_next_conduction_band_eV": 0.0, "hole_mass_mₑ": 1.9, "hole_masses_by_direction_mₑ": {"in the ab plane": 18, "along c": 0.7}, "hole_density_of_states_mass_mₑ": 14, "effective_density_of_valence_states_at_300_K_per_cm3": 1.3e+21, "valence_top_at": "Γ", "distance_to_the_next_valence_band_eV": 0.0}, "structure": {"cell": {"a": 7.139, "c": 9.15}, "sites": [["Rb", "4d", 0, 0.5, 0.25], ["Hf", "2a", 0, 0, 0], ["Br", "4e", 0, 0, 0.2904], ["F", "8i", 0.2776, 0, 0]], "relaxed_in": "r²SCAN+rVV10", "starting_structure": "a calculated one, made by putting other elements into a structure from the Materials Project or the Crystallography Open Database and relaxing it with the learned potential PET-OMat"}, "ground_state": {"method": "r²SCAN+rVV10", "program": "dft", "energy_above_hull_meV_per_atom": 61, "magnetic_order": "none"}, "notes_on_the_results": {"notes": ["HSE06 puts the conduction bottom at Γ, so the electrons' masses may differ from these.", "With spin–orbit coupling the valence top is at the zone-boundary point k = (0, 0, 1), so the holes' masses may differ from these."], "on_the_method": {"known_error": "We have no test on bands as narrow as its electrons', whose masses depend strongly on the functional, and whose real carriers often hop as small polarons, while in our tests the holes' masses of nine semiconductors were 13% off HSE06's."}}, "run_times": {"this_property": ["r²SCAN+rVV10 single point with band energies, 2 runs (9 atoms, 75 k-points): 8 s (bands at 30 k-points) and 8 s (bands at 1 k-point) on 4 vCPUs (AMD EPYC).", "r²SCAN+rVV10 single point with band energies, 5 runs (9 atoms, 75 k-points): from 7 s (bands at 245 k-points) to 14 s (bands at 320 k-points) on 16 vCPUs (AMD EPYC), summing to 53 s.", "BoltzTraP2, band interpolation and Boltzmann transport (9 atoms, 8 bands, 659 irreducible k-points): 23 s on 4 vCPUs (AMD EPYC).", "Together these used 17 vCPU-minutes."]}}